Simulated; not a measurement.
{"formula": "SrPtIn", "space_group": "Pnma", "property": "dilute substitutional solute", "of": {"solute": "Cr"}, "method": {"name": "r²SCAN supercell, relaxed in a fixed cell and corrected for its strain", "program": "dft", "known_error": "In pure non-magnetic metals, plain r²SCAN missed 22 measured heats of solution by 0.13 eV on average and up to 0.5, 32 changes of volume by 0.6 Å³ and up to 3.8, with transition metals' the worst, and 18 bindings with a vacancy by 0.07 eV and up to 0.2, and all three heats at saturation were 0.3 to 0.7 eV too high; no compound was checked."}, "notes": ["One atom of Cr took the place of one of In or Sr or Pt in a supercell of 48 atoms that repeats every 11.4 Å, and the atoms were relaxed in the fixed cell. Each of three unlike sites was calculated.", "The values leave out spin–orbit coupling."], "structure": {"cell": {"a": 7.623, "b": 4.53, "c": 8.514}, "sites": [["Sr", "4c", 0.0304, 0.25, 0.1786], ["Pt", "4c", 0.2784, 0.25, 0.8795], ["In", "4c", 0.1463, 0.25, 0.5654]], "relaxed_in": "r²SCAN", "starting_structure": "a calculated one from the Materials Project"}, "values": {"replaces": "In", "heat_of_solution_from_its_element_eV": 0.87, "chemical_potential_of_the_replaced_atom_for_that_heat_from_its_element_eV": -0.7, "heat_of_solution_at_saturation_eV": 0.87, "change_of_volume_Å3_per_solute_atom": -4.3, "solute_moment_μB": 3.8}, "ground_state": {"method": "r²SCAN", "program": "dft", "energy_above_hull_meV_per_atom": 0, "magnetic_order": "none"}, "notes_on_the_results": {"notes": ["Its heat of solution on In is 0.87 eV, counted from antiferromagnetic bcc Cr (space group Im-3m). That is for the growth of the host that favours the solute most, with a chemical potential, counted from the element at 0 K, of −0.70 eV for In, in equilibrium with solid Sr₂Pt₂In from the Materials Project. The heat would be 1.20 eV on Sr and 1.26 eV on Pt, in the growth that favours each. So those differences needn't be site preferences. The Cr prefers the site of In to that of Pt by 0.40 eV where the host is grown poorest in In or Pt, and the site of In to that of Sr by 0.25 eV where it is poorest in Sr. None of the compounds of Cr that were calculated would form first in that growth, so the heat at saturation is the same. The higher the heat at saturation, the less dissolves. r²SCAN puts the magnetic metal Cr too low in energy beside many of its compounds, so a heat that is counted from it may be some tenths of an eV too high, above all where the solute loses its moment.", "With the Cr on In, relaxing moves the nearest atoms: 4 Pt by 0.02 Å inwards on average; 2 In by 0.04 Å inwards. The Cr ends 0.12 Å off the site, and as nearest neighbours has 4 Pt at 2.74 to 2.88 Å and 2 In at 3.25 Å. By the cell's stress and the host's bulk modulus, each atom of Cr would shrink the crystal by 4.3 Å³, or 18% of a mean atom's volume. The Cr has a moment of 3.80 μB. A real solute's may fluctuate or be screened, which this calculation can't show, and its size and heat depend on it. The cell has a net moment of 4.35 μB, along the solute's.", "On Sr the Cr would change the volume by −14.9 Å³, has a moment of 4.07 μB, and has 5 Pt at 2.96 to 3.46 Å, 6 In at 3.20 to 3.80 Å and 1 Sr at 3.71 Å. On Pt it would change the volume by +8.5 Å³, has a moment of 4.03 μB, and has 4 In at 2.87 to 2.91 Å and 5 Sr at 3.26 to 3.39 Å.", "No site between the atoms was calculated. Each cell was relaxed again after the Cr had been pushed 0.3 Å off its place, so that no symmetry could hold it. That gained no more than 0.02 eV. A lower form may still have been missed. Zero-point motion and the entropy of vibrations are left out."]}, "run_times": {"this_property": ["Choice of a supercell: 3 s on 16 vCPUs (Intel Xeon).", "r²SCAN single point, 9 runs: from 13 s (12 atoms, 500 k-points) to 5.7 min (48 atoms, 5×5×5 k-mesh, spin-polarised) on 16 vCPUs (AMD EPYC), summing to 20 min.", "r²SCAN relaxation in a fixed cell, 12 runs (48 atoms, 16 k-points): from 34 s (4 steps) to 2.6 min (spin-polarised, 6 steps) on 16 vCPUs (AMD EPYC), summing to 19 min.", "Together these used 10 vCPU-hours.", "Its runs, timed or not, include those on the perfect crystal, but not any shared ones behind its elements' energies and its competing phases."]}}